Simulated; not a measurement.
{"formula": "Ba2LaRh", "space_group": "P4/nmm", "property": "relaxed structure and formation energy", "method": {"name": "r²SCAN", "program": "dft", "known_error": "On alloys and other crystals with few anions or none in our tests, it missed measured formation enthalpies by 0.05 eV per atom and volumes by 1.5% on average. Its competing phases and elements may have used any of our builds. Put on one zero, their energies agreed within 0.13 meV per atom in nine of ten, but about one magnetic run in fifty ended in another state."}, "notes": ["A learned potential took the relaxation's first steps, and DFT finished it. No distortion of lower symmetry was looked for, except any that an order of spins or orbitals brings, so the crystal may be unstable against one.", "The hull is built from a list of measured and predicted phases of these elements, in the same method. Most of those were relaxed by a learned potential and then loosely by DFT, which in a few left the potential's cell as it was.", "In our tests the cohesive energies of 22 transition metals missed by 0.4 eV per atom on average, and a compound carries its elements' errors in proportion.", "The states at the Fermi level are averaged over about 0.1 eV.", "A label such as Ba1 counts that element's sites, in the structure's order.", "The formation energy is relative to bcc Ba, double hcp La and fcc Rh.", "Our list of phases has no other structure of this formula, so none was compared.", "r²SCAN can give a metal moments that are too large, or that the real one lacks, and can choose the wrong order."], "caution": "Some of these results are doubtful; see the notes after them.", "values": {"formation_energy_eV_per_atom": -0.358, "energy_above_hull_meV_per_atom": 48, "cohesive_energy_eV_per_atom": 3.72, "band_gap_eV": 0.0, "states_at_fermi_level_per_eV_per_atom": 0.64, "unenhanced_sommerfeld_coefficient_mJ_per_K2_per_mol_of_atoms": 1.51, "density_g_per_cm3": 4.93, "volume_Å3_per_atom": 43.51, "magnetic_order": "ferromagnetic", "kind_of_order_is_decided_in_this_method": false, "net_moment_μB_per_formula_unit": 0.07, "dimensions_of_bonding": 3, "is_polar": false, "nearest_neighbours_Å": {"Ba–Rh": 2.91, "La–Rh": 2.91, "Ba–Ba": 4.19}, "neighbours": {"Ba1": "12 Ba (4 at 4.19, 4 at 4.60 and 4 at 4.71 Å) [cuboctahedron]", "Ba2": "1 Rh at 2.91 Å, 8 Ba (4 at 4.19 and 4 at 4.71 Å) and 4 La at 4.34 Å", "La": "5 Rh (1 at 2.91 and 4 at 2.98 Å) and 4 La at 3.98 Å", "Rh": "1 Ba at 2.91 Å and 5 La (1 at 2.91 and 4 at 2.98 Å)"}, "lowest_mixture_of_other_formulas": [{"formula": "LaRh", "space_group": "P6_3/mmc", "share_of_atoms": 0.5, "formation_energy_eV_per_atom": -0.812, "structure_is_from": "Alexandria"}, {"formula": "Ba", "share_of_atoms": 0.5}], "energy_above_that_mixture_meV_per_atom": 48}, "structure": {"origin_choice": 2, "cell": {"a": 4.191, "c": 19.819}, "sites": [["Ba", "2c", 0.25, 0.25, 0.0887], ["Ba", "2c", 0.25, 0.25, 0.7268], ["La", "2c", 0.25, 0.25, 0.4331], ["Rh", "2c", 0.25, 0.25, 0.5802]], "relaxed_in": "r²SCAN", "before_relaxation": {"source": "a calculated one from the Alexandria database", "space_group": "P4/nmm", "origin_choice": 2, "cell": {"a": 4.184, "c": 19.607}, "sites": [["Ba", "2c", 0.25, 0.25, 0.0877], ["Ba", "2c", 0.25, 0.25, 0.7326], ["La", "2c", 0.25, 0.25, 0.4309], ["Rh", "2c", 0.25, 0.25, 0.5801]]}}, "notes_on_the_results": {"notes": ["The magnetic order is undecided, since a rougher run with opposed spins, which are slight within the atomic spheres, ended near or below parallel spins and wasn't followed up."]}, "run_times": {"relaxation_and_ground_state": ["The learned potential PET-MAD, first guess at the structure, which DFT may not use (8 atoms): 9 s on 4 vCPUs (AMD EPYC).", "r²SCAN single point, 8 runs (8 atoms): from 12 s (98 k-points, light settings) to 59 s (98 k-points, spin-polarised, light settings) on 4 vCPUs, summing to 4.3 min.", "r²SCAN single point, 3 runs (16 atoms, spin-polarised, light settings): from 27 s (72 k-points) to 39 s (64 k-points) on 16 vCPUs (AMD EPYC), summing to 1.7 min.", "r²SCAN relaxation, 5 runs (8 atoms): from 18 s (288 k-points, 5 steps) to 75 s (128 k-points, spin-polarised, 7 steps) on 16 vCPUs (AMD EPYC), summing to 3.4 min.", "r²SCAN relaxation (8 atoms, 128 k-points, 5 steps): 34 s on 4 vCPUs (AMD EPYC).", "r²SCAN single point with band energies (8 atoms, 288 k-points, bands at 77 k-points, spin-polarised): 36 s on 16 vCPUs (AMD EPYC).", "Together these used 1.9 vCPU-hours."]}}